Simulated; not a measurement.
{"formula": "SrHBr", "space_group": "P4/nmm", "property": "large polarons", "method": {"name": "r²SCAN, by Fröhlich's model and Feynman's solution of it, from the band masses, the Born charges and the vibrations at Γ", "program": "dft", "known_error": "In our tests on six simple semiconductors and halides, the electrons' coupling lay within 20% of the value that follows from measurements in five (listed by Devreese, arXiv:cond-mat/0004497) and was half of it in CuCl (whose measured phonon we took from memory), and holes, edges of d or f bands and compounds of Pb, Bi or Po weren't tested."}, "notes": ["Spin–orbit coupling is left out. Where an edge is made of the levels of Br, other than s levels, it can change that carrier's mass severalfold, and the other values change with the mass.", "Masses are in electron masses, at the polar phonons' energy from each band edge, and α is the Fröhlich coupling. The model leaves out short-range forces, which can trap a carrier whatever its α.", "The remaining notes are on the crystal's structure and ground state.", "The gap in r²SCAN is typically 20 to 30% too narrow, by our tests."], "values": {"electron_frohlich_coupling": 2.56, "electron_polaron_binding_meV": 102, "electron_polaron_mass_m_e": 0.9, "hole_frohlich_coupling": 3.33, "hole_polaron_binding_meV": 139, "hole_polaron_mass_m_e": 2.2, "mean_longitudinal_polar_phonon_meV": 39}, "structure": {"origin_choice": 2, "cell": {"a": 4.225, "c": 7.329}, "sites": [["Sr", "2c", 0.25, 0.25, 0.1866], ["H", "2a", 0.75, 0.25, 0], ["Br", "2c", 0.25, 0.25, 0.6531]], "relaxed_in": "r²SCAN", "starting_structure": "a calculated one from the Materials Project"}, "ground_state": {"method": "r²SCAN", "program": "dft", "energy_above_hull_meV_per_atom": 0, "magnetic_order": "none"}, "notes_on_the_results": {"notes": ["ε∞ is 3.63 and ε₀ is 9.16, and 1/ε∞ − 1/ε₀, as a mean over directions, is 0.165. The longitudinal polar modes that screen most lie between 17 and 123 meV. One mean stands for them only roughly.", "Electrons, at Z: the conductivity mass is 0.53, and α uses ⟨√m⟩² = 0.54. Summed over the polar modes, α is 2.56, and with a mean phonon of 38 meV the length √(ħ/2mω) is 13.5 Å. The polaron is bound by 102 meV, and its mass is 0.90.", "Holes, at Z: the conductivity mass is 0.88, and α uses ⟨√m⟩² = 0.98. Summed over the polar modes, α is 3.33, and with a mean phonon of 40 meV the length √(ħ/2mω) is 9.9 Å. The polaron is bound by 139 meV, and its mass is 2.2. With the band's anisotropy, the coupling adds to the polaron's mass, to first order, as α = 4.21 would in a round band. By direction and band, the masses run from about 0.38 to 1.7 or more, so one mass stands for them only roughly.", "Each band within 0.12 eV of an edge is calculated out to 0.4 Å⁻¹ from it, and interpolated smoothly between the calculated directions. The conductivity mass is from the carriers' mean squared speed in those bands, by Boltzmann's weights. Their kT is set to two fifths of the phonons' energy, so that a parabolic band's current would be carried at that energy.", "For the coupling and the range of masses, a band is taken as a parabola in each direction, which understates α and the polaron's mass where it flattens further out. Where it doesn't reach the phonons' energy, the parabola is fitted where it comes nearest to that, and is rough. In the coupling, a split-off band counts by its Boltzmann factor at 300 K, or is left out if it's over 0.04 eV away and flat in some direction. A polaron's mass is the conductivity mass times the factor that Feynman's whole solution gives for the ellipsoid that best fits its band."]}, "run_times": {"this_property": ["r²SCAN DFPT Γ-point phonons, permittivity and Born charges with their ground state (6 atoms, 64 k-points, further k-points of its own for the field's response): 22 s on 4 vCPUs (AMD EPYC).", "r²SCAN single point with band energies (6 atoms, 64 k-points, bands at 49 k-points): 7 s on 4 vCPUs (AMD EPYC).", "Together these used 1.9 vCPU-minutes."]}}